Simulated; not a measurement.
{"formula": "Zr2Ti4Ga3C3", "space_group": "C2/c", "property": "electric field gradients and quadrupole couplings", "method": {"name": "r²SCAN", "program": "dft", "known_error": "In our tests on 74 crystals, 83 quadrupole couplings of various elements lay typically 10% from the measured ones, and within 25% four times in five, though small ones can be far off."}, "notes": ["The gradients are for atoms at rest. Vzz is the tensor's principal value of largest size. A coupling is the size of eQVzz/h, for the isotope's tabulated quadrupole moment Q (Stone, IAEA, INDC(NDS)-0833, 2021). A site's number counts its element's sites in the structure's order."], "caution": "Some of these results are doubtful; see the notes after them.", "values": {"sites": {"Zr": {"Vzz_1e21_V_per_m2": 4.36, "asymmetry": 0.08, "isotope": "91Zr", "quadrupole_coupling_size_MHz": 18.6, "highest_NQR_line_MHz": 5.56}, "Ti1": {"Vzz_1e21_V_per_m2": 1.78, "asymmetry": 0.28, "isotope": "49Ti", "quadrupole_coupling_size_MHz": 10.6, "highest_NQR_line_MHz": 2.26}, "Ti2": {"Vzz_1e21_V_per_m2": 1.75, "asymmetry": 0.29, "isotope": "49Ti", "quadrupole_coupling_size_MHz": 10.5, "highest_NQR_line_MHz": 2.22}, "Ga1": {"Vzz_1e21_V_per_m2": -13.0, "asymmetry": 0.21, "Vzz_axis": "at 90° to its shortest bond (to Ga)", "isotope": "69Ga", "quadrupole_coupling_size_MHz": 53.8, "highest_NQR_line_MHz": 27.1}, "Ga2": {"Vzz_1e21_V_per_m2": -13.2, "asymmetry": 0.21, "Vzz_axis": "at 90° to its shortest bond (to Ga)", "isotope": "69Ga", "quadrupole_coupling_size_MHz": 54.6, "highest_NQR_line_MHz": 27.5}, "C1": {"Vzz_1e21_V_per_m2": 0.62, "asymmetry": 0.15}, "C2": {"Vzz_1e21_V_per_m2": -0.4, "asymmetry": 0.98}}}, "structure": {"cell": {"a": 9.424, "b": 5.44, "c": 13.816, "beta": 103.16}, "sites": [["Zr", "8f", 0.0473, 0.082, 0.8957], ["Ti", "8f", 0.1102, 0.4127, 0.0808], ["Ti", "8f", 0.2251, 0.4183, 0.4192], ["Ga", "4e", 0, 0.4703, 0.25], ["Ga", "8f", 0.2228, 0.1388, 0.2503], ["C", "4c", 0.25, 0.25, 0], ["C", "8f", 0.0844, 0.2532, 0.5001]], "relaxed_in": "r²SCAN", "starting_structure": "a calculated one from the Open Quantum Materials Database"}, "ground_state": {"method": "r²SCAN", "program": "dft", "energy_above_hull_meV_per_atom": 3, "magnetic_order": "none"}, "notes_on_the_results": {"notes": ["By Löwdin's projections, Ga1's p orbital along the axis of Vzz holds 1.08 electrons, and the two across it 0.72 each on average; Ga2's p orbital along the axis of Vzz holds 1.08 electrons, and the two across it 0.72 each on average. These counts move charge from anions to cations, so they compare only between sites with like neighbours, and to about 0.03 electron. In our tests such counts followed large changes of a gradient, but not always those of about 10%.", "At Zr, Ti1, Ti2, C1 and C2, a coarser mesh of k-points may change the gradient by up to a quarter, or by 0.04 × 10²¹ V/m² where it is small.", "Where the asymmetry is near 1, Vzz's sign and axis say little."]}, "run_times": {"this_property": ["r²SCAN single point with electric field gradients, 2 runs (24 atoms): 26 s (288 k-points) and 52 s (576 k-points) on 16 vCPUs (AMD EPYC).", "r²SCAN single point (24 atoms, 288 k-points): 35 s on 16 vCPUs (AMD EPYC).", "Together these used 30 vCPU-minutes."]}}